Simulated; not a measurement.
{"formula": "Ga3AlO6", "space_group": "P-1", "property": "thermal expansion", "method": {"name": "the quasi-harmonic approximation to first order (Grüneisen's relation), by finite displacements in r²SCAN", "program": "The DFT code for the forces and stresses, with our own scripts for the phonons and their sums", "known_error": "In our test of r²SCAN on 31 insulators without moments, mostly simple and all bonded in three dimensions, the mean coefficient near 300 K was typically 9% from the measured one, and nine in ten were within 20%, while the seven whose axes were compared, all uniaxial, were typically 1 × 10⁻⁶/K off along an axis and 4 at worst, which a crystal that expands more may exceed."}, "notes": ["The phonons are frozen waves at 4 special wavevectors, in supercells of up to 40 atoms, with the crystal pulled and pushed by up to 0.8%.", "The modes and the stiffness are kept as at 0 K, so above 300 K a real crystal's coefficient usually rises further than these do.", "The full quasi-harmonic approximation, which lets the crystal soften as it swells and here, as a simplification, takes each frequency as a straight line in the strain, tends to overshoot in insulators.", "The listed modes are at the volume of 0 K, and their Grüneisen parameters are for pressure from all sides. A single mode's is less sure than a group's, above all at a low frequency.", "Left out are defects, melting and other changes of phase, and any anharmonicity beyond the modes' shift with strain.", "A mean coefficient is over the directions, and at one temperature unless a range is named. The bulk moduli are Reuss's bound. Those at 0 and 300 K are the static lattice's at those temperatures' volumes, so they have only the softening that comes from swelling. The modes are grouped by frequency, and their Grüneisen parameters are weighted by heat capacity. Those, the thermal pressures and any compliances are at the volume of 0 K with zero-point motion, and the mean coefficient is the thermal pressure over three times the modulus there.", "Wavevectors q are in the reciprocal axes of the conventional cell.", "The remaining notes are on the crystal's structure and ground state.", "The gap in r²SCAN is typically 20 to 30% too narrow, by our tests."], "caution": "Some of these results are doubtful; see the notes after them.", "structure": {"cell": {"a": 6.001, "b": 6.244, "c": 6.498, "alpha": 71.31, "beta": 62.51, "gamma": 76.06}, "sites": [["Ga", "2i", 0.0764, 0.3186, 0.1892], ["Ga", "2i", 0.1054, 0.1787, 0.7049], ["Ga", "2i", 0.401, 0.8149, 0.2957], ["Al", "2i", 0.4206, 0.6808, 0.8207], ["O", "2i", 0.0618, 0.6551, 0.0613], ["O", "2i", 0.1294, 0.9929, 0.248], ["O", "2i", 0.2335, 0.3286, 0.3884], ["O", "2i", 0.2851, 0.6709, 0.6145], ["O", "2i", 0.3706, 0.998, 0.7633], ["O", "2i", 0.4497, 0.352, 0.9365]], "relaxed_in": "r²SCAN", "starting_structure": "an ordered model of a disordered alloy, made by putting other elements into a structure from the Materials Project or the Crystallography Open Database and relaxing it with the learned potential PET-OMat"}, "values": {"mean_linear_expansion_at_300_K_1e-6_per_K": 5.0, "expansion_by_axis_at_300_K_1e-6_per_K": {"a": 6.5, "b": 3.2, "c": 6.3}, "principal_expansions_at_300_K_1e-6_per_K": [2.6, 5.5, 6.8], "mean_linear_expansion_by_temperature_1e-6_per_K": {"100 K": null, "200 K": 3.4, "300 K": 5.0, "400 K": 5.9, "500 K": 6.4, "700 K": 6.9, "1000 K": 7.2, "1300 K": 7.3}, "mean_linear_expansion_from_300_to_1000_K_1e-6_per_K": 6.6, "fully_quasi_harmonic_expansion_at_300_K_1e-6_per_K": 5.0, "mean_gruneisen_parameter_at_300_K": 0.95, "mean_frequency_by_third_of_the_modes_cm-1": {"lowest": 190, "middle": 394, "highest": 664}, "gruneisen_parameter_by_third_of_the_modes": {"lowest": 0.6, "middle": 1.2, "highest": 1.3}, "part_of_mean_expansion_by_third_of_the_modes_1e-6_per_K": {"lowest": 1.4, "middle": 2.1, "highest": 1.5}, "thermal_pressure_at_300_K_MPa_per_K": 2.7, "zero_point_swelling_percent_of_volume": 0.76, "volume_at_300_K_Å3_per_atom": 10.27, "density_at_300_K_g_per_cm3": 5.37, "static_bulk_modulus_GPa": 187, "bulk_modulus_at_0_K_GPa": 183, "bulk_modulus_at_300_K_GPa": 182, "heat_capacity_at_constant_pressure_at_300_K_J_per_K_mol_atoms": 17.8, "specific_heat_at_300_K_J_per_g_K": 0.537, "calculated_wavevectors": [{"at": "q = (0, 0, 1/2)", "percent_of_zone": 25.0, "modes_as_cm-1_and_gruneisen_parameter": [[83, 3.3], [88, -0.5], [99, -0.4], [135, 0.7], [143, 0.4], [151, -0.1], [158, -0.2], [173, 1.05], [174, 1.1], [178, 0.84], [179, 1.43], [186, 0.95], [208, 0.83], [213, -1.12], [222, 0.99], [233, 0.67], [249, 0.34], [252, 0.56], [258, 1.1], [296, 1.5], [298, 1.36], [309, 0.79], [313, 1.44], [316, 1.09], [340, 0.28], [365, 1.28], [366, 0.54], [367, 1.07], [372, 0.88], [373, 1.62], [388, 1.14], [415, 1.13], [418, 1.08], [450, 1.25], [457, 1.75], [465, 1.25], [471, 1.27], [480, 1.34], [482, 1.09], [503, 1.28], [505, 1.42], [521, 1.49], [545, 1.37], [585, 1.19], [619, 1.6], [624, 1.54], [636, 1.45], [649, 1.32], [653, 0.96], [655, 1.2], [662, 1.44], [683, 1.39], [689, 1.22], [713, 1.54], [714, 1.26], [724, 1.32], [742, 1.05], [749, 1.09], [754, 0.91], [816, 1.04]]}, {"at": "q = (0, 1/2, 1/2)", "percent_of_zone": 25.0, "modes_as_cm-1_and_gruneisen_parameter": [[75, 0.8], [93, -0.8], [119, -0.6], [143, 0.6], [149, -0.1], [151, 1.3], [158, 0.2], [160, -0.1], [172, 0.64], [176, 1.55], [182, 0.93], [200, 1.47], [202, 1.21], [208, 0.49], [214, -0.9], [231, 0.63], [248, 0.82], [265, 1.08], [266, 1.1], [295, 1.66], [307, 0.9], [311, 0.92], [318, 1.06], [325, 0.91], [339, 0.22], [345, 0.43], [352, 1.19], [366, 1.44], [368, 0.95], [373, 1.75], [390, 1.28], [417, 0.87], [430, 1.17], [435, 1.37], [448, 1.43], [454, 1.42], [465, 1.36], [471, 1.19], [485, 1.17], [500, 1.34], [517, 1.14], [521, 1.6], [544, 1.38], [584, 1.17], [619, 1.56], [623, 1.46], [624, 1.54], [639, 1.52], [651, 1.25], [653, 0.96], [655, 1.27], [682, 1.36], [689, 1.22], [715, 1.26], [732, 1.38], [738, 1.37], [743, 1.07], [753, 0.91], [764, 1.13], [806, 1.09]]}, {"at": "q = (1/2, 0, 1/2)", "percent_of_zone": 25.0, "modes_as_cm-1_and_gruneisen_parameter": [[110, -0.5], [111, 0.3], [129, 0.6], [137, 0.5], [142, -0.2], [149, 0.5], [159, 0.4], [176, 0.24], [186, 0.88], [186, 0.6], [189, 1.51], [207, 0.82], [222, 0.56], [226, -0.01], [236, 0.84], [237, 0.53], [252, 0.36], [257, 0.45], [264, 0.51], [283, 1.01], [295, 0.48], [301, 0.64], [310, 1.32], [329, 1.07], [331, 0.73], [353, 1.75], [362, 1.58], [374, 1.18], [376, 0.72], [388, 1.33], [409, 1.37], [409, 1.17], [427, 1.37], [431, 1.37], [440, 1.65], [455, 1.08], [455, 1.15], [460, 1.22], [463, 1.29], [484, 1.47], [533, 1.23], [539, 1.5], [573, 1.65], [585, 1.6], [603, 1.22], [607, 1.18], [626, 1.51], [637, 1.54], [653, 1.61], [654, 1.5], [688, 1.14], [692, 1.3], [706, 1.16], [710, 1.12], [728, 1.16], [730, 1.23], [749, 1.12], [753, 1.07], [769, 0.95], [778, 0.98]]}, {"at": "q = (1/2, 1/2, 1/2)", "percent_of_zone": 25.0, "modes_as_cm-1_and_gruneisen_parameter": [[121, 1.1], [127, 1.3], [130, 0.5], [145, 0.7], [149, 0.6], [166, 0.2], [169, 0.7], [181, 0.8], [186, 0.9], [195, 0.9], [201, 0.58], [212, 0.57], [217, 0.18], [228, 0.88], [230, 0.72], [245, 0.65], [252, 1.24], [260, 0.22], [265, 0.08], [279, 0.7], [289, 0.48], [295, 1.04], [312, 0.76], [340, 1.02], [341, 1.55], [347, 1.33], [352, 0.83], [360, 0.41], [368, 1.51], [382, 1.73], [396, 1.63], [400, 1.29], [412, 1.15], [435, 1.23], [444, 1.1], [451, 1.46], [458, 1.44], [459, 1.2], [472, 0.98], [484, 1.6], [539, 1.48], [543, 1.42], [555, 1.51], [556, 1.2], [603, 1.4], [613, 1.4], [631, 1.47], [635, 1.61], [666, 1.42], [672, 1.4], [686, 1.19], [687, 1.13], [707, 1.29], [708, 1.34], [736, 1.13], [743, 1.17], [748, 0.89], [756, 1.18], [766, 0.92], [768, 1.14]]}]}, "ground_state": {"method": "r²SCAN", "program": "dft", "energy_above_hull_meV_per_atom": 3, "magnetic_order": "none"}, "notes_on_the_results": {"notes": ["As a check, a set that samples the zone more coarsely (one special wavevector, in a supercell of 40 atoms) gives a mean coefficient of 4.8 × 10⁻⁶/K and a mean Grüneisen parameter of 0.92. In one direction the two sets' coefficients differ by up to 1.1 × 10⁻⁶/K. Both sets were chosen by the learned potentials PET-OMAD and PET-MAD, which give 6.5 and 5.5 × 10⁻⁶/K for the mean coefficient, on structures that the potentials relaxed and DFT didn't.", "At 100 K these wavevectors give a mean coefficient of 1.2 × 10⁻⁶/K, which may be far off and isn't counted as a result, since they stand poorly for the lowest modes.", "In the coarser set of wavevectors, the Grüneisen parameters of the groups of modes differ by up to 0.06, and their mean frequencies by up to 2%.", "Modes with a negative Grüneisen parameter cancel 3% of what the rest adds to the mean coefficient. In the coarser set that share is 6%.", "In so low a symmetry the expansion's principal directions needn't be the cell's axes. That of the lowest coefficient lies at 90° to a, 22° to b and 87° to c, and that of the highest at 25° to a, 70° to b and 37° to c. At the rate that holds at 300 K, α changes by −0.09°, β changes by −0.06° and γ changes by −0.06° for each 1000 K.", "In DFT the crystal has no imaginary mode at the wavevectors that were calculated for these numbers, near the volume that zero-point motion gives it. It is stable throughout the zone in the learned potentials PET-OMAD, PET-MAD and PET-OMat, on structures that the potentials relaxed and DFT didn't.", "A separate calculation of its harmonic spectrum, by frozen waves, found no imaginary mode at its own wavevectors."]}, "run_times": {"this_property": ["The learned potential PET-OMAD, relaxation, and quasi-harmonic phonons in supercells (20-atom unit cell): 2.7 min on 16 vCPUs (Intel Xeon).", "The learned potential PET-MAD, relaxation, and quasi-harmonic phonons in supercells (20-atom unit cell): 4.1 min on 16 vCPUs (AMD EPYC).", "The learned potential PET-OMat, relaxation, and quasi-harmonic phonons in supercells (20-atom unit cell): 2.5 min on 16 vCPUs (Intel Xeon).", "r²SCAN single point, 1558 runs: from 6 s (20 atoms, 120 k-points) to 52 s (40 atoms, 48 k-points, 526 eV cutoff) on 16 vCPUs (AMD EPYC), summing to 11 h.", "Together these used 176 vCPU-hours."]}}